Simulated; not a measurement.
{"material": "amorphous Cu₅₃Ni₃₃Si₁₄", "family": "amorphous metals", "design": {"base": "Cu", "second": "Si", "second_percent": 14, "third": "Ni", "third_percent": 33, "fourth": null, "fourth_percent": 0}, "nominal_atomic_percent": {"Cu": 53.0, "Ni": 33.0, "Si": 14.0}, "method": "One cell of this glass, which learned potentials quenched from the melt and DFT then relaxed. One cell's values scatter about the glass's. So fast a quench leaves more disorder than a real glass has, and the composition may really crystallise or unmix. VASP then calculated the cells in r²SCAN at one k-point, without spin. A cell counts as relaxed if no force is over 0.15 eV/Å. For the moduli, our DFT code relaxed the atoms of this cell further, to a tolerance of 0.01 eV/Å, in r²SCAN at one k-point, at VASP's volume and with spin treated as in VASP. No atom moved by more than 0.03 Å. Our DFT code then relaxed the atoms again under each of six strains, at ±1%. A cell gives no moduli if an atom then moves by over 0.15 Å. One k-point is coarse for a metal, so a finer mesh could move the moduli either way. The moduli are Voigt's averages, an upper bound. Neighbours are counted within the mean of their solid-angle shells, and their means are over the atoms. The mean bond length averages each kind of bond's median. The formation energy is from the elements' crystals and molecules, whose runs had their own cutoff and k-meshes, with no correction.", "check_against_measurements": {"summary": "Against measurements on amorphous metals, this method's mean error, and its root-mean-square error in a change, were: density 3% high and 9% (31 cases); Young's modulus 9% low and 17% (58 cases, and 2 with no value). Over amorphous materials of all sorts, they were 1% high and 2% for 50 bond lengths, and 1% high and 13% for 53 coordination numbers. No formation energy or thermal conductivity was compared. Magnetisations were compared almost only for alloys rich in Fe, Co and Ni. The spins start parallel, so a dilute alloy can keep a moment here and really be no ferromagnet, as Co₄₅Y₅₅ did, with 0.12 T. Moduli for which DFT relaxed the atoms under strain, as here, weren't compared with measurements. In those that were, a learned potential proposed how the atoms shift, which relaxes them less fully, and so gives stiffer values. So this record's method is probably further below measured moduli, on average, than that comparison shows.", "properties": {"density": {"bar": "missed, with an error in a change of 9%, against a bar of 5.5% and 80% for predicting no change", "least_change_taken_as_resolved": "10%"}, "Young's modulus": {"bar": "unchecked", "least_change_taken_as_resolved": "22%"}}}, "caution": "Some of these results are doubtful; see the notes after them.", "atoms_in_the_cell": {"Cu": 54, "Ni": 34, "Si": 14}, "density_g_per_cm3": 8.335, "youngs_modulus_gpa": 96.878, "mean_coordination": 12.255, "mean_bond_length_angstrom": 2.52, "formation_energy_ev_per_atom": -0.094, "bulk_modulus_gpa": 172.459, "shear_modulus_gpa": 34.442, "failures": [], "structure_from_the_learned_potential": {"cubic_cell_side_angstrom": 10.522, "positions_angstrom": {"Cu": [[7.992, 8.548, 7.928], [9.94, 3.638, 6.689], [0.002, 1.622, 8.19], [8.659, 6.014, 7.87], [0.729, 1.167, 3.125], [0.798, 3.016, 0.277], [6.134, 5.077, 4.996], [0.09, 0.7, 0.508], [7.332, 3.048, 1.196], [2.065, 4.141, 6.155], [5.878, 3.575, 3.133], [4.403, 5.928, 6.887], [4.077, 2.011, 3.28], [5.038, 8.533, 7.02], [2.949, 8.847, 5.26], [3.862, 4.76, 4.328], [0.519, 1.52, 5.751], [8.605, 1.33, 6.459], [3.932, 3.672, 7.807], [2.685, 0.744, 4.764], [9.917, 6.663, 2.073], [9.765, 9.84, 6.75], [7.599, 3.277, 5.586], [6.791, 1.017, 10.012], [8.996, 2.244, 10.219], [1.919, 3.163, 3.936], [7.469, 9.362, 5.69], [2.656, 7.674, 7.438], [6.173, 1.164, 2.474], [6.698, 0.154, 7.592], [1.697, 10.096, 6.952], [0.579, 5.788, 7.259], [6.814, 6.962, 6.343], [4.867, 7.188, 4.866], [2.501, 1.642, 1.473], [9.763, 4.165, 9.016], [6.536, 4.681, 7.428], [7.387, 6.987, 3.917], [2.456, 6.417, 5.276], [3.446, 3.965, 2.041], [2.531, 5.616, 8.814], [6.435, 6.945, 8.664], [5.862, 2.334, 7.026], [8.378, 0.27, 1.417], [4.503, 1.32, 8.79], [0.793, 7.914, 6.073], [2.514, 1.802, 7.171], [5.123, 9.624, 4.643], [3.203, 3.617, 10.199], [4.338, 0.293, 6.593], [1.453, 3.538, 8.454], [8.883, 0.072, 9.008], [4.087, 2.696, 5.522], [6.457, 1.089, 5.0]], "Ni": [[6.076, 9.77, 1.085], [1.338, 5.319, 0.635], [4.875, 2.166, 0.76], [3.571, 6.094, 0.741], [9.111, 7.474, 5.862], [8.002, 8.133, 1.807], [1.823, 7.719, 9.831], [8.441, 6.845, 10.245], [10.381, 9.441, 2.283], [1.947, 9.781, 0.775], [5.308, 5.984, 2.717], [10.366, 8.01, 8.241], [0.563, 9.849, 4.737], [3.207, 9.632, 8.851], [9.608, 2.428, 2.001], [0.193, 5.402, 4.715], [7.413, 4.746, 9.761], [4.89, 5.313, 9.283], [8.343, 4.606, 3.263], [9.886, 3.03, 4.371], [3.927, 8.458, 0.755], [10.004, 8.728, 0.078], [2.118, 1.273, 9.575], [3.365, 7.709, 3.063], [5.478, 4.545, 0.842], [1.999, 5.65, 2.959], [0.886, 7.661, 3.72], [7.144, 9.699, 3.362], [7.885, 2.71, 8.243], [5.612, 9.297, 9.281], [5.959, 7.149, 0.493], [9.054, 0.51, 4.208], [9.361, 4.643, 0.798], [4.058, 10.244, 2.529]], "Si": [[8.586, 5.353, 5.469], [2.012, 9.624, 3.069], [4.15, 7.47, 9.262], [7.669, 8.971, 10.248], [9.145, 8.65, 3.933], [1.665, 7.522, 1.521], [4.077, 0.133, 0.217], [0.216, 4.316, 2.6], [5.546, 8.229, 2.606], [10.52, 6.295, 9.7], [7.418, 5.727, 1.508], [7.911, 2.27, 3.448], [5.865, 3.176, 9.417], [0.872, 9.863, 9.176]]}}, "structure_relaxed_by_dft": {"cubic_cell_side_angstrom": 10.506, "positions_angstrom": {"Cu": [[8.018, 8.554, 7.936], [9.892, 3.657, 6.646], [10.484, 1.602, 8.131], [8.671, 6.026, 7.853], [0.792, 1.14, 3.087], [0.785, 3.03, 0.231], [6.096, 5.097, 5.015], [0.085, 0.71, 0.522], [7.297, 3.038, 1.227], [2.069, 4.094, 6.116], [5.814, 3.563, 3.192], [4.394, 5.975, 6.885], [4.049, 1.962, 3.201], [4.93, 8.477, 7.032], [2.98, 8.81, 5.286], [3.823, 4.835, 4.309], [0.702, 1.651, 5.747], [8.757, 1.305, 6.159], [3.954, 3.727, 7.776], [2.735, 0.717, 4.782], [9.831, 6.61, 2.148], [9.842, 9.88, 6.977], [7.574, 3.301, 5.611], [6.765, 1.023, 10.004], [8.958, 2.285, 10.202], [1.935, 3.155, 3.896], [7.647, 9.469, 5.662], [2.579, 7.636, 7.515], [6.21, 1.111, 2.526], [6.825, 0.222, 7.567], [1.768, 10.137, 6.97], [0.617, 5.776, 7.227], [6.815, 7.05, 6.296], [4.862, 7.205, 4.82], [2.485, 1.686, 1.403], [9.745, 4.143, 8.96], [6.562, 4.698, 7.417], [7.371, 6.93, 3.863], [2.381, 6.415, 5.312], [3.436, 3.988, 2.035], [2.511, 5.579, 8.875], [6.44, 6.954, 8.628], [5.829, 2.35, 7.038], [8.337, 0.197, 1.337], [4.513, 1.31, 8.819], [0.812, 8.013, 6.097], [2.661, 1.815, 7.168], [5.123, 9.663, 4.641], [3.221, 3.557, 10.163], [4.418, 0.28, 6.626], [1.453, 3.505, 8.391], [8.883, 0.085, 9.136], [4.158, 2.744, 5.425], [6.48, 1.106, 5.015]], "Ni": [[6.014, 9.75, 1.085], [1.351, 5.307, 0.693], [4.893, 2.158, 0.794], [3.567, 6.112, 0.797], [9.138, 7.5, 5.832], [7.962, 8.086, 1.772], [1.826, 7.703, 9.885], [8.426, 6.826, 10.213], [10.374, 9.398, 2.278], [1.916, 9.773, 0.841], [5.304, 5.967, 2.675], [10.39, 7.924, 8.26], [0.356, 9.929, 4.784], [3.206, 9.598, 8.896], [9.567, 2.39, 1.995], [0.153, 5.323, 4.731], [7.442, 4.676, 9.724], [4.903, 5.322, 9.281], [8.369, 4.626, 3.252], [9.885, 2.96, 4.34], [3.894, 8.456, 0.759], [10.012, 8.659, 0.091], [2.089, 1.242, 9.529], [3.294, 7.635, 3.043], [5.481, 4.537, 0.827], [1.924, 5.635, 2.993], [0.784, 7.645, 3.789], [7.087, 9.573, 3.359], [7.933, 2.585, 8.124], [5.629, 9.309, 9.216], [5.925, 7.137, 0.469], [8.974, 0.511, 3.785], [9.346, 4.634, 0.783], [3.958, 10.172, 2.537]], "Si": [[8.524, 5.402, 5.462], [1.95, 9.538, 3.194], [4.149, 7.452, 9.277], [7.617, 8.938, 10.238], [9.096, 8.592, 3.868], [1.548, 7.531, 1.572], [4.034, 0.146, 0.253], [0.196, 4.27, 2.582], [5.468, 8.201, 2.591], [0.01, 6.244, 9.731], [7.406, 5.713, 1.48], [7.869, 2.38, 3.477], [5.859, 3.171, 9.385], [0.868, 9.82, 9.168]]}}, "notes_on_the_results": {"known_limit": "A later test found that the cells of amorphous Cu₅₃Ni₃₃Si₁₄ have partly unmixed. On average, Cu is 73% of the atoms in a cell's richer half and 35% in the other, where a random mix would give about 61% and 45%. The means over the cells may therefore depend on their size, and needn't be a uniform film's."}, "run_times": ["tight r²SCAN relaxation in our DFT code, 6 runs (98 to 102 atoms): 23 to 74 s each on 16 vCPUs (AMD EPYC, Intel Xeon).", "r²SCAN relaxations in our DFT code at a strain of each sign, 26 runs (98 to 102 atoms): 39 to 130 s each on 16 vCPUs (AMD EPYC, Intel Xeon)."]}